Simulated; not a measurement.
{"formula": "SrNiF4", "space_group": "P2_1/c", "property": "refractive index and optical absorption", "method": {"name": "r²SCAN+U by independent particles, moved to HSE06's gap, without excitons, local fields, phonons or spin–orbit coupling", "program": "dft", "known_error": "We have no test on magnets, and in our tests on 54 other crystals with direct gaps over 1.2 eV, it missed the refractive index measured below the gap by 3% on average."}, "notes": ["In a magnet one shift for all transitions is crude, and those within an ion's own shell, which colour many such crystals, are missing.", "The onsets share the error of HSE06's gap. In our tests on 44 magnetic insulators of 3d metals, HSE06 missed the measured gap, mostly an edge of absorption, by 0.7 eV on average, and was usually too wide.", "Coordinates of k are in the reciprocal axes of the conventional cell.", "The remaining notes are on the crystal's structure and ground state.", "In our tests on five chlorides and bromides, the gap in r²SCAN with a U was up to 1.5 eV too narrow. We have tested no fluoride, whose gap may be several eV too narrow.", "r²SCAN+U can choose the wrong magnetic order, or give one to a crystal that really has none."], "structure": {"cell": {"a": 7.529, "b": 5.588, "c": 7.938, "beta": 102.33}, "sites": [["Sr", "4e", 0.1824, 0.2285, 0.4104], ["Ni", "4e", 0.3289, 0.7256, 0.2029], ["F", "4e", 0.1066, 0.5148, 0.1664], ["F", "4e", 0.1626, -0.0002, 0.1384], ["F", "4e", 0.3287, 0.6735, 0.9501], ["F", "4e", 0.4393, 0.0981, 0.7772]], "relaxed_in": "r²SCAN+U (U = 2.4 eV on Ni)", "starting_structure": "a calculated one from the Alexandria database"}, "values": {"refractive_index_at_long_wavelengths": 1.51, "electronic_permittivity": 2.27, "refractive_index_at_589_nm": 1.52, "refractive_index_at_589_nm_by_polarisation": {"nearly perpendicular to the bc plane": 1.5, "along b": 1.52, "at 3° from c": 1.52}, "birefringence_at_long_wavelengths": 0.02, "birefringence_at_589_nm": 0.021, "abbe_number": 80, "onset_of_direct_absorption_at_1_per_μm_eV": 6.42, "onset_above_band_gap_eV": 0.05, "onset_of_direct_absorption_at_10_per_μm_eV": 6.96, "direct_absorption_at_589_nm_per_μm": 0, "efficiency_of_an_ideal_solar_cell_0.5_μm_thick_by_direct_absorption_percent": 0.0}, "ground_state": {"method": "r²SCAN+U", "program": "dft", "energy_above_hull_meV_per_atom": 20, "magnetic_order": "antiferromagnetic"}, "notes_on_the_results": {"notes": ["Every transition is moved up by 1.16 eV, which makes the least direct gap 6.38 eV, as in HSE06. That is also its band gap, to within 0.02 eV.", "The transition across r²SCAN+U's least direct gap, at a point near k = (0.17, 0, 0.05), is weak: its Kane energy 2|p|²/m is 0.02 eV, as a mean over polarisations. That is summed over the 2 transitions within about 0.03 eV of the lowest. The first transition at that point whose mean Kane energy is 1 eV or more lies 2.58 eV higher.", "Some polarisation reaches 1 per μm at 6.38 eV, and at 6.49 eV all of them do, a spread of 0.12 eV. The first polarisation lies along b and the last at 8° from a, 90° apart.", "Up to 13 eV, the mean ε₂, smoothed by 0.1 eV, has peaks of 0.72 at 7.1 eV and 1.1 at 10.4 eV.", "The remaining notes are on the crystal's structure and ground state.", "Another structure of this formula, one from the Materials Project in space group Cmc2_1, lies 6 meV per atom below the crystal."]}, "run_times": {"this_property": ["HSE06 single point with band energies (24 atoms, 18 k-points, bands at 8 k-points, spin-polarised): 43 s on 16 vCPUs (AMD EPYC).", "r²SCAN+U single point with independent-particle optics (24 atoms, 120 k-points, 60-point k-mesh for the optics, 223 bands, k·p interpolation between the k-points, spin-polarised): 2.4 min on 16 vCPUs (AMD EPYC).", "r²SCAN+U single point with independent-particle optics (24 atoms, 120 k-points, 1 k-point for the optics, 85 empty bands, spin-polarised): 2.0 min on 16 vCPUs (AMD EPYC).", "Together these used 82 vCPU-minutes."]}}